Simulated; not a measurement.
{"material": "amorphous Y₀.₇Ti₀.₃O₁.₆₅ on 4H-SiC", "family": "amorphous insulators on GaN and silicon carbide", "design": {"channel": "4H-SiC", "host": "Y", "guest": "Ti", "share": 0.3, "nitrogen": 0}, "what": "one periodic stack of amorphous Y₀.₇Ti₀.₃O₁.₆₅ and 4H-SiC(0001), with two interfaces", "formula": "Ti11Y26C120H24O73Si120", "method": "Quenched from the melt with the learned potential PET-MAD, and partly relaxed in r²SCAN with the channel's inner planes held. The barriers use this stack's line-up, HSE06 edges for the channel, and dielectric-dependent PBE0 edges for the vibrating glass. The channel is two mirrored halves, whose backs are capped with hydrogen and face each other across a gap.", "check_against_measurements": {"summary": "Barriers for holes were compared with 18 photoemission values from three groups, mostly of simple oxides on GaN. A change of insulator within one group's values was 0.63 eV off, against 1.03 eV for predicting no change, but among the metal oxides alone it was hardly better than predicting no change. Barriers for electrons failed the same check (1.6 eV off, no better than no change), and oxynitrides, the interface's own dipole and the other properties are unchecked.", "properties": {"barrier for holes": {"bar": "missed, with an error in a change of 0.63 eV, where 0.5 was allowed and predicting no change gives 1.03", "least_change_taken_as_resolved": "0.65 eV"}}, "failed": {"barrier for electrons": "an error in a change of 1.63 eV, against a bar of 0.50 and 1.60 for predicting no change"}}, "caveats": ["The hybrid's gaps of these glasses can miss those of real films by about 2 eV either way. Silica's is 9.9 eV against a measured 8.9 (Afanas'ev and Stesmans, 2000), and MgO's barriers on GaN are 2.3 eV for holes and 0.1 for electrons, against a measured 1.2 and 2.8 (Supardan and colleagues, 2019)."], "caution": "Some of these results are doubtful; see the notes after them.", "quench_ps": 13.8, "barriers_ev": {"electrons": -0.107, "holes": 2.497}, "r2scan_gap_at_one_k_point_ev": 1.235, "largest_force_left_ev_angstrom": 0.11, "structure_from_learned_potential": {"lattice_angstrom": [[9.228, 5.328, 0.0], [-9.228, 5.328, 0.0], [0.0, 0.0, 45.706]], "sites_fractional": [["Si", 0.999, 0.5047, 0.6008], ["Si", 0.1665, 0.8341, 0.5981], ["Si", 0.0038, 0.0086, 0.6008], ["Si", 0.1652, 0.3362, 0.6014], ["Si", 0.3383, 0.6675, 0.6007], ["Si", 0.3392, 0.1669, 0.5992], ["Si", 0.4982, 0.5009, 0.599], ["Si", 0.6718, 0.8386, 0.6007], ["Si", 0.497, 0.9963, 0.6011], ["Si", 0.6692, 0.3426, 0.5989], ["Si", 0.8362, 0.6724, 0.5989], ["Si", 0.8311, 0.1715, 0.603], ["C", 0.1691, 0.6671, 0.5865], ["C", 0.3344, 0.9992, 0.5855], ["C", 0.1715, 0.1721, 0.5868], ["C", 0.3315, 0.5001, 0.586], ["C", 0.5027, 0.8349, 0.5864], ["C", 0.5013, 0.3364, 0.5851], ["C", 0.6671, 0.6688, 0.5862], ["C", 0.836, 0.007, 0.5872], ["C", 0.6639, 0.1686, 0.5877], ["C", 0.8361, 0.5057, 0.5853], ["C", 0.0012, 0.8392, 0.5857], ["C", 0.9988, 0.3361, 0.5874], ["Si", 0.1671, 0.6661, 0.5449], ["Si", 0.3338, 0.9999, 0.5444], ["Si", 0.1673, 0.1679, 0.5451], ["Si", 0.3324, 0.4997, 0.5447], ["Si", 0.5005, 0.8337, 0.545], ["Si", 0.5001, 0.3338, 0.5442], ["Si", 0.6667, 0.6671, 0.5447], ["Si", 0.8338, 0.0018, 0.5454], ["Si", 0.6662, 0.1665, 0.5454], ["Si", 0.834, 0.5009, 0.5443], ["Si", 1.0, 0.8346, 0.5445], ["Si", 0.9996, 0.3335, 0.5455], ["C", 0.1667, 0.5, 0.5308], ["C", 0.3333, 0.8333, 0.5308], ["C", 0.1667, 1.0, 0.5308], ["C", 0.3333, 0.3333, 0.5308], ["C", 0.5, 0.6667, 0.5308], ["C", 0.5, 0.1667, 0.5308], ["C", 0.6667, 0.5, 0.5308], ["C", 0.8333, 0.8333, 0.5308], ["C", 0.6667, 1.0, 0.5308], ["C", 0.8333, 0.3333, 0.5308], ["C", 0.0, 0.6667, 0.5308], ["C", 0.0, 0.1667, 0.5308], ["Si", 0.1667, 0.5, 0.4894], ["Si", 0.3333, 0.8333, 0.4894], ["Si", 0.1667, 1.0, 0.4894], ["Si", 0.3333, 0.3333, 0.4894], ["Si", 0.5, 0.6667, 0.4894], ["Si", 0.5, 0.1667, 0.4894], ["Si", 0.6667, 0.5, 0.4894], ["Si", 0.8333, 0.8333, 0.4894], ["Si", 0.6667, 1.0, 0.4894], ["Si", 0.8333, 0.3333, 0.4894], ["Si", 0.0, 0.6667, 0.4894], ["Si", 0.0, 0.1667, 0.4894], ["C", 0.1667, 0.6667, 0.4756], ["C", 0.3333, 0.0, 0.4756], ["C", 0.1667, 0.1667, 0.4756], ["C", 0.3333, 0.5, 0.4756], ["C", 0.5, 0.8333, 0.4756], ["C", 0.5, 0.3333, 0.4756], ["C", 0.6667, 0.6667, 0.4756], ["C", 0.8333, 0.0, 0.4756], ["C", 0.6667, 0.1667, 0.4756], ["C", 0.8333, 0.5, 0.4756], ["C", 0.0, 0.8333, 0.4756], ["C", 0.0, 0.3333, 0.4756], ["Si", 0.1667, 0.6667, 0.4343], ["Si", 0.3333, 0.0, 0.4343], ["Si", 0.1667, 0.1667, 0.4343], ["Si", 0.3333, 0.5, 0.4343], ["Si", 0.5, 0.8333, 0.4343], ["Si", 0.5, 0.3333, 0.4343], ["Si", 0.6667, 0.6667, 0.4343], ["Si", 0.8333, 0.0, 0.4343], ["Si", 0.6667, 0.1667, 0.4343], ["Si", 0.8333, 0.5, 0.4343], ["Si", 0.0, 0.8333, 0.4343], ["Si", 0.0, 0.3333, 0.4343], ["C", 1.0, 0.5, 0.4207], ["C", 0.1667, 0.8333, 0.4207], ["C", 0.0, 0.0, 0.4207], ["C", 0.1667, 0.3333, 0.4207], ["C", 0.3333, 0.6667, 0.4207], ["C", 0.3333, 0.1667, 0.4207], ["C", 0.5, 0.5, 0.4207], ["C", 0.6667, 0.8333, 0.4207], ["C", 0.5, 1.0, 0.4207], ["C", 0.6667, 0.3333, 0.4207], ["C", 0.8333, 0.6667, 0.4207], ["C", 0.8333, 0.1667, 0.4207], ["Si", 1.0, 0.5, 0.3792], ["Si", 0.1667, 0.8333, 0.3792], ["Si", 0.0, 0.0, 0.3792], ["Si", 0.1667, 0.3333, 0.3792], ["Si", 0.3333, 0.6667, 0.3792], ["Si", 0.3333, 0.1667, 0.3792], ["Si", 0.5, 0.5, 0.3792], ["Si", 0.6667, 0.8333, 0.3792], ["Si", 0.5, 1.0, 0.3792], ["Si", 0.6667, 0.3333, 0.3792], ["Si", 0.8333, 0.6667, 0.3792], ["Si", 0.8333, 0.1667, 0.3792], ["C", 0.1667, 0.6667, 0.3654], ["C", 0.3333, 0.0, 0.3654], ["C", 0.1667, 0.1667, 0.3654], ["C", 0.3333, 0.5, 0.3654], ["C", 0.5, 0.8333, 0.3654], ["C", 0.5, 0.3333, 0.3654], ["C", 0.6667, 0.6667, 0.3654], ["C", 0.8333, 0.0, 0.3654], ["C", 0.6667, 0.1667, 0.3654], ["C", 0.8333, 0.5, 0.3654], ["C", 0.0, 0.8333, 0.3654], ["C", 0.0, 0.3333, 0.3654], ["H", 0.1667, 0.6667, 0.342], ["H", 0.3333, 0.0, 0.342], ["H", 0.1667, 0.1667, 0.342], ["H", 0.3333, 0.5, 0.342], ["H", 0.5, 0.8333, 0.342], ["H", 0.5, 0.3333, 0.342], ["H", 0.6667, 0.6667, 0.342], ["H", 0.8333, 0.0, 0.342], ["H", 0.6667, 0.1667, 0.342], ["H", 0.8333, 0.5, 0.342], ["H", 0.0, 0.8333, 0.342], ["H", 0.0, 0.3333, 0.342], ["Si", 0.0005, 0.5043, 0.0009], ["Si", 0.1671, 0.8358, 0.9983], ["Si", 0.0002, 0.9994, 0.9995], ["Si", 0.1667, 0.3392, 0.0001], ["Si", 0.3287, 0.6656, 0.0018], ["Si", 0.3393, 0.1704, 0.9996], ["Si", 0.5014, 0.504, 0.9985], ["Si", 0.6711, 0.8348, 0.0005], ["Si", 0.5015, 0.9962, 0.9996], ["Si", 0.6688, 0.3347, 1.0], ["Si", 0.8336, 0.6666, 0.9987], ["Si", 0.8344, 0.1644, 0.0007], ["C", 0.1656, 0.6706, 0.0145], ["C", 0.3353, 0.001, 0.0128], ["C", 0.1685, 0.1696, 0.012], ["C", 0.3337, 0.5008, 0.0139], ["C", 0.5009, 0.8311, 0.0138], ["C", 0.5026, 0.337, 0.0133], ["C", 0.6678, 0.6673, 0.0134], ["C", 0.8361, 0.0003, 0.0145], ["C", 0.6669, 0.1657, 0.0133], ["C", 0.8333, 0.5009, 0.0138], ["C", 0.0011, 0.8344, 0.0131], ["C", 0.9996, 0.335, 0.0138], ["Si", 0.1662, 0.6678, 0.0553], ["Si", 0.3335, 0.0, 0.0546], ["Si", 0.167, 0.1672, 0.0545], ["Si", 0.3336, 0.4999, 0.0552], ["Si", 0.5003, 0.833, 0.0551], ["Si", 0.5006, 0.3342, 0.0547], ["Si", 0.6669, 0.6666, 0.0547], ["Si", 0.8339, 0.9997, 0.0554], ["Si", 0.6664, 0.1664, 0.0549], ["Si", 0.8332, 0.5003, 0.055], ["Si", 0.0002, 0.8334, 0.0546], ["Si", 0.9999, 0.3336, 0.0552], ["C", 0.1667, 0.5, 0.0687], ["C", 0.3333, 0.8333, 0.0687], ["C", 0.1667, 1.0, 0.0687], ["C", 0.3333, 0.3333, 0.0687], ["C", 0.5, 0.6667, 0.0687], ["C", 0.5, 0.1667, 0.0687], ["C", 0.6667, 0.5, 0.0687], ["C", 0.8333, 0.8333, 0.0687], ["C", 0.6667, 1.0, 0.0687], ["C", 0.8333, 0.3333, 0.0687], ["C", 0.0, 0.6667, 0.0687], ["C", 0.0, 0.1667, 0.0687], ["Si", 0.1667, 0.5, 0.1102], ["Si", 0.3333, 0.8333, 0.1102], ["Si", 0.1667, 1.0, 0.1102], ["Si", 0.3333, 0.3333, 0.1102], ["Si", 0.5, 0.6667, 0.1102], ["Si", 0.5, 0.1667, 0.1102], ["Si", 0.6667, 0.5, 0.1102], ["Si", 0.8333, 0.8333, 0.1102], ["Si", 0.6667, 1.0, 0.1102], ["Si", 0.8333, 0.3333, 0.1102], ["Si", 0.0, 0.6667, 0.1102], ["Si", 0.0, 0.1667, 0.1102], ["C", 0.1667, 0.6667, 0.124], ["C", 0.3333, 0.0, 0.124], ["C", 0.1667, 0.1667, 0.124], ["C", 0.3333, 0.5, 0.124], ["C", 0.5, 0.8333, 0.124], ["C", 0.5, 0.3333, 0.124], ["C", 0.6667, 0.6667, 0.124], ["C", 0.8333, 0.0, 0.124], ["C", 0.6667, 0.1667, 0.124], ["C", 0.8333, 0.5, 0.124], ["C", 0.0, 0.8333, 0.124], ["C", 0.0, 0.3333, 0.124], ["Si", 0.1667, 0.6667, 0.1653], ["Si", 0.3333, 0.0, 0.1653], ["Si", 0.1667, 0.1667, 0.1653], ["Si", 0.3333, 0.5, 0.1653], ["Si", 0.5, 0.8333, 0.1653], ["Si", 0.5, 0.3333, 0.1653], ["Si", 0.6667, 0.6667, 0.1653], ["Si", 0.8333, 0.0, 0.1653], ["Si", 0.6667, 0.1667, 0.1653], ["Si", 0.8333, 0.5, 0.1653], ["Si", 0.0, 0.8333, 0.1653], ["Si", 0.0, 0.3333, 0.1653], ["C", 1.0, 0.5, 0.1789], ["C", 0.1667, 0.8333, 0.1789], ["C", 0.0, 0.0, 0.1789], ["C", 0.1667, 0.3333, 0.1789], ["C", 0.3333, 0.6667, 0.1789], ["C", 0.3333, 0.1667, 0.1789], ["C", 0.5, 0.5, 0.1789], ["C", 0.6667, 0.8333, 0.1789], ["C", 0.5, 1.0, 0.1789], ["C", 0.6667, 0.3333, 0.1789], ["C", 0.8333, 0.6667, 0.1789], ["C", 0.8333, 0.1667, 0.1789], ["Si", 1.0, 0.5, 0.2204], ["Si", 0.1667, 0.8333, 0.2204], ["Si", 0.0, 0.0, 0.2204], ["Si", 0.1667, 0.3333, 0.2204], ["Si", 0.3333, 0.6667, 0.2204], ["Si", 0.3333, 0.1667, 0.2204], ["Si", 0.5, 0.5, 0.2204], ["Si", 0.6667, 0.8333, 0.2204], ["Si", 0.5, 1.0, 0.2204], ["Si", 0.6667, 0.3333, 0.2204], ["Si", 0.8333, 0.6667, 0.2204], ["Si", 0.8333, 0.1667, 0.2204], ["C", 0.1667, 0.6667, 0.2342], ["C", 0.3333, 0.0, 0.2342], ["C", 0.1667, 0.1667, 0.2342], ["C", 0.3333, 0.5, 0.2342], ["C", 0.5, 0.8333, 0.2342], ["C", 0.5, 0.3333, 0.2342], ["C", 0.6667, 0.6667, 0.2342], ["C", 0.8333, 0.0, 0.2342], ["C", 0.6667, 0.1667, 0.2342], ["C", 0.8333, 0.5, 0.2342], ["C", 0.0, 0.8333, 0.2342], ["C", 0.0, 0.3333, 0.2342], ["H", 0.1667, 0.6667, 0.2576], ["H", 0.3333, 0.0, 0.2576], ["H", 0.1667, 0.1667, 0.2576], ["H", 0.3333, 0.5, 0.2576], ["H", 0.5, 0.8333, 0.2576], ["H", 0.5, 0.3333, 0.2576], ["H", 0.6667, 0.6667, 0.2576], ["H", 0.8333, 0.0, 0.2576], ["H", 0.6667, 0.1667, 0.2576], ["H", 0.8333, 0.5, 0.2576], ["H", 0.0, 0.8333, 0.2576], ["H", 0.0, 0.3333, 0.2576], ["Ti", 0.3812, 0.0374, 0.8148], ["O", 0.8485, 0.6792, 0.6352], ["O", 0.465, 0.812, 0.7792], ["O", 0.1641, 0.8298, 0.6339], ["O", 0.6705, 0.7031, 0.7289], ["Ti", 0.8024, 0.5306, 0.6635], ["Y", 0.9853, 0.7711, 0.9284], ["O", 0.0122, 0.5124, 0.9651], ["O", 0.2603, 0.594, 0.8117], ["O", 0.1356, 0.2174, 0.8522], ["O", 0.4088, 0.8744, 0.9041], ["O", 0.2201, 0.8141, 0.7471], ["Y", 0.9749, 0.2502, 0.8762], ["O", 0.7866, 0.5274, 0.9046], ["O", 0.8256, 0.0412, 0.8553], ["O", 0.1728, 0.2963, 0.7925], ["Y", 0.4023, 0.3296, 0.795], ["O", 0.7492, 0.9255, 0.7836], ["O", 0.6962, 0.007, 0.9151], ["O", 0.2492, 0.5616, 0.7522], ["O", 0.5978, 0.1187, 0.715], ["O", 0.1572, 0.5747, 0.6923], ["O", 0.6757, 0.3677, 0.6347], ["Y", 0.9843, 0.6582, 0.7354], ["O", 0.2844, 0.5899, 0.9129], ["Y", 0.3353, 0.3134, 0.6618], ["O", 0.2323, 0.9402, 0.6915], ["O", 0.9821, 0.1483, 0.9169], ["O", 0.8321, 0.8434, 0.913], ["O", 0.8263, 0.1867, 0.6387], ["O", 0.4425, 0.7627, 0.6973], ["Ti", 0.1443, 0.4967, 0.9402], ["Y", 0.493, 0.6856, 0.8145], ["Y", 0.9916, 0.3579, 0.667], ["O", 0.3798, 0.0017, 0.8553], ["Y", 0.7609, 0.3101, 0.8208], ["O", 0.5933, 0.5917, 0.7853], ["Y", 0.7614, 0.2465, 0.9317], ["O", 0.9154, 0.8539, 0.8331], ["O", 0.7642, 0.213, 0.7702], ["Ti", 0.8364, 0.9907, 0.9364], ["O", 0.4832, 0.9832, 0.6375], ["Ti", 0.7659, 0.2831, 0.7262], ["O", 0.5236, 0.2526, 0.8225], ["O", 0.3478, 0.1758, 0.9635], ["Ti", 0.2606, 0.7267, 0.7765], ["O", 0.8365, 0.664, 0.9636], ["O", 0.5366, 0.7856, 0.8589], ["Ti", 0.7309, 0.7548, 0.7648], ["Ti", 0.3062, 0.5933, 0.7134], ["Ti", 0.1936, 0.4119, 0.8292], ["O", 0.4992, 0.9768, 0.9639], ["Y", 0.3622, 0.0118, 0.9321], ["O", 0.7617, 0.4454, 0.7384], ["Y", 0.5554, 0.6803, 0.6663], ["O", 0.2455, 0.0934, 0.8147], ["O", 0.1647, 0.3571, 0.9631], ["O", 0.7903, 0.3583, 0.6846], ["O", 0.5535, 0.1914, 0.9109], ["Ti", 0.62, 0.0202, 0.7818], ["O", 0.3731, 0.4764, 0.6987], ["Y", 0.5773, 0.1813, 0.6644], ["Y", 0.9867, 0.0786, 0.8165], ["Y", 0.5562, 0.4486, 0.7233], ["O", 0.3624, 0.1678, 0.6346], ["Y", 0.0389, 0.8734, 0.6637], ["O", 0.3079, 0.6548, 0.9662], ["O", 0.1677, 0.8428, 0.9622], ["O", 0.4525, 0.2496, 0.6931], ["O", 0.3851, 0.4586, 0.8333], ["O", 0.1837, 0.0152, 0.9071], ["Y", 0.4856, 0.7789, 0.936], ["O", 0.9635, 0.2918, 0.8176], ["O", 0.9866, 0.5096, 0.6369], ["O", 0.8353, 0.1516, 0.9651], ["O", 0.03, 0.5759, 0.7782], ["O", 0.0672, 0.686, 0.8895], ["O", 0.9096, 0.763, 0.7683], ["O", 0.7835, 0.2835, 0.8705], ["Y", 0.9932, 0.7231, 0.811], ["O", 0.3684, 0.3186, 0.9047], ["Y", 0.0367, 0.3722, 0.7694], ["O", 0.0163, 0.019, 0.6363], ["Y", 0.1882, 0.1919, 0.9346], ["O", 0.3532, 0.669, 0.6365], ["O", 0.6125, 0.0539, 0.8201], ["Y", 0.273, 0.7071, 0.8721], ["O", 0.6562, 0.5405, 0.6798], ["O", 0.5008, 0.5088, 0.963], ["O", 0.4594, 0.0493, 0.7757], ["O", 0.6833, 0.8483, 0.9645], ["Ti", 0.9081, 0.5064, 0.8806], ["Y", 0.7672, 0.8334, 0.8673], ["O", 0.8758, 0.5354, 0.841], ["Y", 0.5694, 0.4085, 0.9296], ["O", 0.9502, 0.3111, 0.7232], ["Y", 0.3746, 0.0674, 0.7294], ["O", 0.6789, 0.8366, 0.636], ["O", 0.6727, 0.3344, 0.9641], ["O", 0.484, 0.4951, 0.6349], ["O", 0.9964, 0.0006, 0.9631], ["O", 0.9815, 0.4101, 0.9129], ["O", 0.1256, 0.4746, 0.8611], ["Y", 0.2983, 0.7972, 0.6659], ["O", 0.1598, 0.3362, 0.6382], ["Y", 0.5923, 0.033, 0.8722], ["Y", 0.3069, 0.1688, 0.8678], ["O", 0.941, 0.6685, 0.689], ["O", 0.2314, 0.8264, 0.8095], ["O", 0.4085, 0.2694, 0.7511]]}, "structure_after_r2scan": {"lattice_angstrom": [[9.228, 5.328, 0.0], [-9.228, 5.328, 0.0], [0.0, 0.0, 45.706]], "sites_fractional": [["Si", 0.9981, 0.5025, 0.6004], ["Si", 0.1655, 0.8323, 0.5979], ["Si", 0.0034, 0.0064, 0.6008], ["Si", 0.1642, 0.3342, 0.6007], ["Si", 0.3378, 0.6659, 0.6001], ["Si", 0.3388, 0.165, 0.5987], ["Si", 0.4966, 0.4979, 0.5986], ["Si", 0.6709, 0.8364, 0.6004], ["Si", 0.4958, 0.994, 0.6006], ["Si", 0.6683, 0.3404, 0.5986], ["Si", 0.8349, 0.6697, 0.5987], ["Si", 0.8298, 0.1685, 0.6022], ["C", 0.1683, 0.6657, 0.5864], ["C", 0.3331, 0.9973, 0.5853], ["C", 0.1708, 0.1702, 0.5868], ["C", 0.3307, 0.4985, 0.5857], ["C", 0.5025, 0.8334, 0.5861], ["C", 0.5008, 0.3346, 0.5849], ["C", 0.6661, 0.6666, 0.5863], ["C", 0.8355, 0.0046, 0.5871], ["C", 0.663, 0.1669, 0.5875], ["C", 0.8352, 0.5037, 0.5852], ["C", 0.0002, 0.837, 0.5858], ["C", 0.9978, 0.3342, 0.5872], ["Si", 0.167, 0.6658, 0.5448], ["Si", 0.3335, 0.9994, 0.5443], ["Si", 0.1673, 0.1675, 0.545], ["Si", 0.3323, 0.4994, 0.5446], ["Si", 0.5005, 0.8335, 0.5448], ["Si", 0.5, 0.3336, 0.5441], ["Si", 0.6664, 0.6666, 0.5447], ["Si", 0.8338, 0.0012, 0.5453], ["Si", 0.6658, 0.1661, 0.5453], ["Si", 0.8338, 0.5006, 0.5442], ["Si", 0.9998, 0.8342, 0.5445], ["Si", 0.9995, 0.3333, 0.5453], ["C", 0.1667, 0.5, 0.5308], ["C", 0.3333, 0.8333, 0.5308], ["C", 0.1667, 1.0, 0.5308], ["C", 0.3333, 0.3333, 0.5308], ["C", 0.5, 0.6667, 0.5308], ["C", 0.5, 0.1667, 0.5308], ["C", 0.6667, 0.5, 0.5308], ["C", 0.8333, 0.8333, 0.5308], ["C", 0.6667, 1.0, 0.5308], ["C", 0.8333, 0.3333, 0.5308], ["C", 0.0, 0.6667, 0.5308], ["C", 0.0, 0.1667, 0.5308], ["Si", 0.1667, 0.5, 0.4894], ["Si", 0.3333, 0.8333, 0.4894], ["Si", 0.1667, 1.0, 0.4894], ["Si", 0.3333, 0.3333, 0.4894], ["Si", 0.5, 0.6667, 0.4894], ["Si", 0.5, 0.1667, 0.4894], ["Si", 0.6667, 0.5, 0.4894], ["Si", 0.8333, 0.8333, 0.4894], ["Si", 0.6667, 1.0, 0.4894], ["Si", 0.8333, 0.3333, 0.4894], ["Si", 0.0, 0.6667, 0.4894], ["Si", 0.0, 0.1667, 0.4894], ["C", 0.1667, 0.6667, 0.4756], ["C", 0.3333, 0.0, 0.4756], ["C", 0.1667, 0.1667, 0.4756], ["C", 0.3333, 0.5, 0.4756], ["C", 0.5, 0.8333, 0.4756], ["C", 0.5, 0.3333, 0.4756], ["C", 0.6667, 0.6667, 0.4756], ["C", 0.8333, 0.0, 0.4756], ["C", 0.6667, 0.1667, 0.4756], ["C", 0.8333, 0.5, 0.4756], ["C", 0.0, 0.8333, 0.4756], ["C", 0.0, 0.3333, 0.4756], ["Si", 0.1667, 0.6667, 0.4343], ["Si", 0.3333, 0.0, 0.4343], ["Si", 0.1667, 0.1667, 0.4343], ["Si", 0.3333, 0.5, 0.4343], ["Si", 0.5, 0.8333, 0.4343], ["Si", 0.5, 0.3333, 0.4343], ["Si", 0.6667, 0.6667, 0.4343], ["Si", 0.8333, 0.0, 0.4343], ["Si", 0.6667, 0.1667, 0.4343], ["Si", 0.8333, 0.5, 0.4343], ["Si", 0.0, 0.8333, 0.4343], ["Si", 0.0, 0.3333, 0.4343], ["C", 1.0, 0.5, 0.4207], ["C", 0.1667, 0.8333, 0.4207], ["C", 0.0, 0.0, 0.4207], ["C", 0.1667, 0.3333, 0.4207], ["C", 0.3333, 0.6667, 0.4207], ["C", 0.3333, 0.1667, 0.4207], ["C", 0.5, 0.5, 0.4207], ["C", 0.6667, 0.8333, 0.4207], ["C", 0.5, 1.0, 0.4207], ["C", 0.6667, 0.3333, 0.4207], ["C", 0.8333, 0.6667, 0.4207], ["C", 0.8333, 0.1667, 0.4207], ["Si", 1.0, 0.5, 0.3792], ["Si", 0.1667, 0.8333, 0.3792], ["Si", 0.0, 0.0, 0.3792], ["Si", 0.1667, 0.3333, 0.3792], ["Si", 0.3333, 0.6667, 0.3792], ["Si", 0.3333, 0.1667, 0.3792], ["Si", 0.5, 0.5, 0.3792], ["Si", 0.6667, 0.8333, 0.3792], ["Si", 0.5, 1.0, 0.3792], ["Si", 0.6667, 0.3333, 0.3792], ["Si", 0.8333, 0.6667, 0.3792], ["Si", 0.8333, 0.1667, 0.3792], ["C", 0.1667, 0.6667, 0.3654], ["C", 0.3333, 0.0, 0.3654], ["C", 0.1667, 0.1667, 0.3654], ["C", 0.3333, 0.5, 0.3654], ["C", 0.5, 0.8333, 0.3654], ["C", 0.5, 0.3333, 0.3654], ["C", 0.6667, 0.6667, 0.3654], ["C", 0.8333, 0.0, 0.3654], ["C", 0.6667, 0.1667, 0.3654], ["C", 0.8333, 0.5, 0.3654], ["C", 0.0, 0.8333, 0.3654], ["C", 0.0, 0.3333, 0.3654], ["H", 0.1667, 0.6667, 0.342], ["H", 0.3333, 0.0, 0.342], ["H", 0.1667, 0.1667, 0.342], ["H", 0.3333, 0.5, 0.342], ["H", 0.5, 0.8333, 0.342], ["H", 0.5, 0.3333, 0.342], ["H", 0.6667, 0.6667, 0.342], ["H", 0.8333, 0.0, 0.342], ["H", 0.6667, 0.1667, 0.342], ["H", 0.8333, 0.5, 0.342], ["H", 0.0, 0.8333, 0.342], ["H", 0.0, 0.3333, 0.342], ["Si", 0.9987, 0.5017, 0.0009], ["Si", 0.165, 0.8331, 0.9986], ["Si", 0.9979, 0.9961, 0.9995], ["Si", 0.165, 0.3366, 0.0002], ["Si", 0.3265, 0.6629, 0.0018], ["Si", 0.3385, 0.1684, 0.9994], ["Si", 0.4998, 0.5019, 0.9985], ["Si", 0.6693, 0.8322, 0.0006], ["Si", 0.5002, 0.9941, 0.9995], ["Si", 0.6674, 0.3322, 0.9999], ["Si", 0.8317, 0.6639, 0.9989], ["Si", 0.8329, 0.1619, 0.0005], ["C", 0.1641, 0.6682, 0.0144], ["C", 0.3341, 0.9992, 0.0126], ["C", 0.1672, 0.1672, 0.0117], ["C", 0.3323, 0.4987, 0.0138], ["C", 0.4991, 0.8288, 0.0136], ["C", 0.5014, 0.3351, 0.0131], ["C", 0.6663, 0.6652, 0.0134], ["C", 0.8345, 0.9982, 0.0144], ["C", 0.6659, 0.1636, 0.0132], ["C", 0.8319, 0.4986, 0.0138], ["C", 0.9994, 0.832, 0.0131], ["C", 0.9981, 0.3327, 0.0137], ["Si", 0.1658, 0.6674, 0.0553], ["Si", 0.3334, 0.9997, 0.0545], ["Si", 0.1667, 0.1668, 0.0545], ["Si", 0.3334, 0.4996, 0.0551], ["Si", 0.4998, 0.8323, 0.0551], ["Si", 0.5004, 0.3339, 0.0547], ["Si", 0.6665, 0.6661, 0.0547], ["Si", 0.8336, 0.9993, 0.0553], ["Si", 0.6663, 0.166, 0.0548], ["Si", 0.833, 0.4998, 0.055], ["Si", 0.9997, 0.8329, 0.0546], ["Si", 0.9995, 0.3332, 0.0551], ["C", 0.1667, 0.5, 0.0687], ["C", 0.3333, 0.8333, 0.0687], ["C", 0.1667, 1.0, 0.0687], ["C", 0.3333, 0.3333, 0.0687], ["C", 0.5, 0.6667, 0.0687], ["C", 0.5, 0.1667, 0.0687], ["C", 0.6667, 0.5, 0.0687], ["C", 0.8333, 0.8333, 0.0687], ["C", 0.6667, 1.0, 0.0687], ["C", 0.8333, 0.3333, 0.0687], ["C", 0.0, 0.6667, 0.0687], ["C", 0.0, 0.1667, 0.0687], ["Si", 0.1667, 0.5, 0.1102], ["Si", 0.3333, 0.8333, 0.1102], ["Si", 0.1667, 1.0, 0.1102], ["Si", 0.3333, 0.3333, 0.1102], ["Si", 0.5, 0.6667, 0.1102], ["Si", 0.5, 0.1667, 0.1102], ["Si", 0.6667, 0.5, 0.1102], ["Si", 0.8333, 0.8333, 0.1102], ["Si", 0.6667, 1.0, 0.1102], ["Si", 0.8333, 0.3333, 0.1102], ["Si", 0.0, 0.6667, 0.1102], ["Si", 0.0, 0.1667, 0.1102], ["C", 0.1667, 0.6667, 0.124], ["C", 0.3333, 0.0, 0.124], ["C", 0.1667, 0.1667, 0.124], ["C", 0.3333, 0.5, 0.124], ["C", 0.5, 0.8333, 0.124], ["C", 0.5, 0.3333, 0.124], ["C", 0.6667, 0.6667, 0.124], ["C", 0.8333, 0.0, 0.124], ["C", 0.6667, 0.1667, 0.124], ["C", 0.8333, 0.5, 0.124], ["C", 0.0, 0.8333, 0.124], ["C", 0.0, 0.3333, 0.124], ["Si", 0.1667, 0.6667, 0.1653], ["Si", 0.3333, 0.0, 0.1653], ["Si", 0.1667, 0.1667, 0.1653], ["Si", 0.3333, 0.5, 0.1653], ["Si", 0.5, 0.8333, 0.1653], ["Si", 0.5, 0.3333, 0.1653], ["Si", 0.6667, 0.6667, 0.1653], ["Si", 0.8333, 0.0, 0.1653], ["Si", 0.6667, 0.1667, 0.1653], ["Si", 0.8333, 0.5, 0.1653], ["Si", 0.0, 0.8333, 0.1653], ["Si", 0.0, 0.3333, 0.1653], ["C", 1.0, 0.5, 0.1789], ["C", 0.1667, 0.8333, 0.1789], ["C", 0.0, 0.0, 0.1789], ["C", 0.1667, 0.3333, 0.1789], ["C", 0.3333, 0.6667, 0.1789], ["C", 0.3333, 0.1667, 0.1789], ["C", 0.5, 0.5, 0.1789], ["C", 0.6667, 0.8333, 0.1789], ["C", 0.5, 1.0, 0.1789], ["C", 0.6667, 0.3333, 0.1789], ["C", 0.8333, 0.6667, 0.1789], ["C", 0.8333, 0.1667, 0.1789], ["Si", 1.0, 0.5, 0.2204], ["Si", 0.1667, 0.8333, 0.2204], ["Si", 0.0, 0.0, 0.2204], ["Si", 0.1667, 0.3333, 0.2204], ["Si", 0.3333, 0.6667, 0.2204], ["Si", 0.3333, 0.1667, 0.2204], ["Si", 0.5, 0.5, 0.2204], ["Si", 0.6667, 0.8333, 0.2204], ["Si", 0.5, 1.0, 0.2204], ["Si", 0.6667, 0.3333, 0.2204], ["Si", 0.8333, 0.6667, 0.2204], ["Si", 0.8333, 0.1667, 0.2204], ["C", 0.1667, 0.6667, 0.2342], ["C", 0.3333, 0.0, 0.2342], ["C", 0.1667, 0.1667, 0.2342], ["C", 0.3333, 0.5, 0.2342], ["C", 0.5, 0.8333, 0.2342], ["C", 0.5, 0.3333, 0.2342], ["C", 0.6667, 0.6667, 0.2342], ["C", 0.8333, 0.0, 0.2342], ["C", 0.6667, 0.1667, 0.2342], ["C", 0.8333, 0.5, 0.2342], ["C", 0.0, 0.8333, 0.2342], ["C", 0.0, 0.3333, 0.2342], ["H", 0.1667, 0.6667, 0.2576], ["H", 0.3333, 0.0, 0.2576], ["H", 0.1667, 0.1667, 0.2576], ["H", 0.3333, 0.5, 0.2576], ["H", 0.5, 0.8333, 0.2576], ["H", 0.5, 0.3333, 0.2576], ["H", 0.6667, 0.6667, 0.2576], ["H", 0.8333, 0.0, 0.2576], ["H", 0.6667, 0.1667, 0.2576], ["H", 0.8333, 0.5, 0.2576], ["H", 0.0, 0.8333, 0.2576], ["H", 0.0, 0.3333, 0.2576], ["Ti", 0.3775, 0.0251, 0.8149], ["O", 0.8464, 0.6745, 0.6351], ["O", 0.4584, 0.7975, 0.779], ["O", 0.1616, 0.8257, 0.6338], ["O", 0.6746, 0.6944, 0.73], ["Ti", 0.7997, 0.5252, 0.6633], ["Y", 0.9807, 0.7648, 0.9292], ["O", 0.0074, 0.5073, 0.9648], ["O", 0.2482, 0.5708, 0.8091], ["O", 0.1241, 0.1995, 0.8518], ["O", 0.4022, 0.8642, 0.9046], ["O", 0.2114, 0.8007, 0.7467], ["Y", 0.9687, 0.2405, 0.876], ["O", 0.7723, 0.5136, 0.9043], ["O", 0.8157, 0.0307, 0.855], ["O", 0.1595, 0.2756, 0.7918], ["Y", 0.3908, 0.3103, 0.7948], ["O", 0.7446, 0.9175, 0.7836], ["O", 0.6911, 0.998, 0.9147], ["O", 0.2391, 0.5507, 0.7511], ["O", 0.5932, 0.1109, 0.7138], ["O", 0.1559, 0.5652, 0.6903], ["O", 0.6749, 0.3641, 0.6345], ["Y", 0.9734, 0.6486, 0.7359], ["O", 0.2802, 0.5794, 0.9131], ["Y", 0.328, 0.3051, 0.6612], ["O", 0.2316, 0.9366, 0.6908], ["O", 0.9788, 0.1391, 0.9163], ["O", 0.8258, 0.8347, 0.9131], ["O", 0.8237, 0.1816, 0.6379], ["O", 0.4388, 0.7553, 0.6971], ["Ti", 0.1405, 0.4912, 0.9408], ["Y", 0.4816, 0.6688, 0.8146], ["Y", 0.9878, 0.3511, 0.6656], ["O", 0.3727, 0.9905, 0.8555], ["Y", 0.7558, 0.3008, 0.821], ["O", 0.5889, 0.582, 0.786], ["Y", 0.7545, 0.2377, 0.932], ["O", 0.9026, 0.8397, 0.8333], ["O", 0.7579, 0.2005, 0.7706], ["Ti", 0.8325, 0.9836, 0.9366], ["O", 0.4802, 0.9786, 0.6369], ["Ti", 0.7614, 0.2749, 0.7249], ["O", 0.5195, 0.2397, 0.821], ["O", 0.3486, 0.1741, 0.963], ["Ti", 0.2549, 0.7138, 0.7758], ["O", 0.833, 0.6595, 0.9637], ["O", 0.5258, 0.7718, 0.8589], ["Ti", 0.7274, 0.7447, 0.7662], ["Ti", 0.3011, 0.5852, 0.7125], ["Ti", 0.1841, 0.3947, 0.8285], ["O", 0.4989, 0.9744, 0.9637], ["Y", 0.3564, 0.0023, 0.9327], ["O", 0.7548, 0.4342, 0.7381], ["Y", 0.5497, 0.6732, 0.665], ["O", 0.2403, 0.0782, 0.8144], ["O", 0.1607, 0.3515, 0.9631], ["O", 0.7867, 0.3513, 0.6844], ["O", 0.5463, 0.18, 0.9106], ["Ti", 0.6144, 0.0099, 0.782], ["O", 0.3701, 0.4693, 0.6982], ["Y", 0.5714, 0.1752, 0.6634], ["Y", 0.9706, 0.0631, 0.8162], ["Y", 0.5512, 0.4412, 0.7227], ["O", 0.3636, 0.1659, 0.6342], ["Y", 0.0347, 0.8668, 0.6635], ["O", 0.3043, 0.6502, 0.966], ["O", 0.1644, 0.8387, 0.9624], ["O", 0.4496, 0.245, 0.6928], ["O", 0.3763, 0.4421, 0.8324], ["O", 0.1756, 0.0042, 0.9078], ["Y", 0.4831, 0.7713, 0.9364], ["O", 0.9569, 0.2809, 0.8181], ["O", 0.9842, 0.5053, 0.6364], ["O", 0.8336, 0.1471, 0.9648], ["O", 0.0189, 0.5638, 0.7783], ["O", 0.0587, 0.6742, 0.89], ["O", 0.9067, 0.7556, 0.7696], ["O", 0.777, 0.2734, 0.8705], ["Y", 0.9902, 0.7134, 0.8119], ["O", 0.3592, 0.3063, 0.9044], ["Y", 0.0297, 0.3624, 0.7694], ["O", 0.0176, 0.0159, 0.6364], ["Y", 0.1823, 0.184, 0.9352], ["O", 0.3532, 0.6666, 0.6359], ["O", 0.6053, 0.0422, 0.8202], ["Y", 0.2665, 0.6945, 0.8732], ["O", 0.6547, 0.5372, 0.6797], ["O", 0.4965, 0.5054, 0.9627], ["O", 0.452, 0.0342, 0.7753], ["O", 0.68, 0.843, 0.9644], ["Ti", 0.8971, 0.4949, 0.8813], ["Y", 0.7578, 0.8235, 0.8679], ["O", 0.8699, 0.5242, 0.8413], ["Y", 0.5581, 0.3959, 0.9304], ["O", 0.945, 0.3011, 0.7231], ["Y", 0.3716, 0.0605, 0.7285], ["O", 0.6769, 0.8327, 0.6358], ["O", 0.669, 0.3284, 0.9639], ["O", 0.4793, 0.4873, 0.6345], ["O", 0.9928, 0.9944, 0.9629], ["O", 0.9755, 0.4017, 0.9126], ["O", 0.1261, 0.4632, 0.8606], ["Y", 0.2957, 0.7913, 0.6652], ["O", 0.1579, 0.3332, 0.6375], ["Y", 0.5846, 0.0236, 0.8727], ["Y", 0.2923, 0.1507, 0.8686], ["O", 0.9402, 0.6613, 0.6891], ["O", 0.2285, 0.8115, 0.8098], ["O", 0.4022, 0.2602, 0.7504]]}, "definitions": "The barrier for holes is the channel's valence edge less the insulator's, and that for electrons is the insulator's conduction edge less the channel's. By our own rule, the glass's valence edge passes over one filled level for every 20 anions, which in oxides usually puts it 0.2 to 0.7 eV under the highest, and with nitrogen can put it further. Its conduction edge passes over up to as many empty levels that are spread over fewer than ten atoms.", "notes_on_the_results": {"known_limit": "Against 12 measured cases on GaN and SiC, ten of this method's conduction edges were within about 0.8 eV, as often high as low. MgO's was about 3 eV too low, and that of an oxide of Al and Ti 1.5 eV too high. So a change in the barrier for electrons between insulators was no better than predicting none. "}, "run_times": ["r²SCAN and HSE06 on the channel's crystal (8 atoms): 8 s on 16 vCPUs (Intel Xeon).", "melt, quench and vibrations of the glass with PET-MAD, 6 runs (98 atoms): 1,587 to 1,662 s each on 4 vCPUs (AMD EPYC).", "r²SCAN relaxation of the glass in the DFT code, 6 runs (98 atoms): 84 to 285 s each on 16 vCPUs (AMD EPYC).", "levels of the glass in the DFT code, once with HSE06 and twice with dielectric-dependent PBE0, 6 runs (98 atoms): 215 to 351 s each on 16 vCPUs (AMD EPYC).", "melt and quench of the insulator on the channel with PET-MAD, 10 runs (278 atoms): 615 to 1,446 s each on 16 vCPUs (AMD EPYC, Intel Xeon).", "r²SCAN relaxation of the stack in the DFT code, 10 runs (374 atoms): 202 to 395 s each on 16 vCPUs (AMD EPYC)."]}